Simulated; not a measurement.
{"step": "cyclo[CH(Si)CHCHCHCH]* → (Cp)* + Si*", "abbreviations": {"Cp": "cyclopentadienyl, C5H5"}, "face": "NiSi₂(111)", "about": "Part of a network of reactions for the thermal atomic layer deposition of NiSi2 on itself. The slab was cut from the crystal at rev-vdW-DF2's lattice (a = 5.437 Å), and is 10.9 Å thick, with its lowest 50% of atoms held and Si outermost. In rev-vdW-DF2 it had the lowest surface energy of 18 endings of 9 low-index faces that aren't polar, each in its smallest cell, at chemical potentials midway between those of the film's equilibria with its two neighbouring solids. In rev-vdW-DF2's tests of this slab with Cl, CO and an adatom, a finer k-mesh than the energies' moved an energy of adsorption by up to 0.02 eV (2.5%), a wider cell (where the site was the same) by 0.009 eV (1.1%), and more held layers by 0.01 eV (1.2%), where the percentages are of those energies' mean size.", "method": "Plane-wave PAW DFT in our DFT code. rev-vdW-DF2 made the structures and vibrations, from starts that learned potentials proposed, and r²SCAN+rVV10, optB88-vdW and RPBE are single points on those structures. optB88-vdW is close kin to rev-vdW-DF2, so their agreement shows little, and RPBE has no dispersion, so it binds large fragments too weakly. A star marks what is adsorbed. Each fragment is alone in its cell on a clean face, where a film that grows is crowded and rough. Energies are electronic, with no zero-point energy unless they say so. The slab is Ni36Si72, with its lowest 54 atoms held, in a cell of 1.15 nm² by 30 Å, with a dipole correction. Its k-mesh is 2×2 shifted for structures and 3×3 shifted for energies, which are extrapolated from a Gaussian smearing of 0.2 eV. Each energy had a search for lower electronic states. rev-vdW-DF2's also tested for a magnet, and the other methods have spin only where it found one. Wavenumbers are with the slab held still, so by the reduced mass the stretch of a bond to one of its atoms is too low, by up to about half where that atom is much the lighter. Reactants and products are each at their lowest found, and apart, from runs that aren't among those timed here. Atoms count as bonded within 1.22 times the sum of their covalent radii plus 0.1 Å, and hollows of different stacking aren't told apart.", "search": "The learned potential PET-MAD began 18 scans and 40 guesses with the bonds half made, and refined the lowest, which it also tried at 24 other places. Another learned potential climbed from 32 copies of the lowest tops. DFT tried 3 of the lowest paths, and a lower one may exist. Moves between sites and conformers are taken to be faster than the step. One calculator jumped between all these structures, which is the likely cause of any warning on its trajectory's energy.", "known_errors": ["Against 15 barriers of small molecules on Ru, Rh, Ir and NiAl, derived from measurements (three are those of functionals that match molecular beams, one of them RPBE), the mean absolute error was 0.41 eV (46% of the mean size) in rev-vdW-DF2, 0.50 (55%) in r²SCAN+rVV10, 0.35 (39%) in optB88-vdW and 0.16 (18%) in RPBE. On average rev-vdW-DF2 put the 7 from the gas 0.56 eV (77%) too low, the 5 splittings on the surface 0.29 eV (31%) too low and the 3 recombinations 0.28 eV (22%) too high. In rev-vdW-DF2, 29 differences between them of over 0.2 eV (0.87 on average) were 58% off, and 86% had the right sign. So rev-vdW-DF2 missed our pass mark (0.2 eV and 25%, with differences under 50% off and 85% right in sign). RPBE met it. Trends between faces are barely tested. No measured case had a halogen, a precursor or a large ligand, or was on Mo or a silicide.", "A random 162 steps were searched again on PET-MAD alone, about three times as hard and from another seed. In rev-vdW-DF2 its top was over 0.1 eV lower (about 14% of a typical barrier) in 24, and that much higher in 11. Only 10 of the lower ones were converged saddles that lead to the products, and those were at most 0.5 eV lower.", "As a test of the program alone, VASP made r²SCAN+rVV10 single points on the same structures for 1099 steps of smaller fragments without spin. Its barriers differed from our DFT code's by a mean 0.004 eV (0.6% of their mean size), and by at most 0.03."], "outcome": "The top is a saddle that was converged on DFT's forces, with a negative curvature along its mode. DFT relaxations from its two sides gave the structures before and after it. Those could stop at 0.05 eV/Å, so either may be a shelf and no true minimum.", "top_above_the_reactants_eV": {"rev-vdW-DF2": 0.83, "r²SCAN+rVV10": 1.05, "optB88-vdW": 0.81, "RPBE": 0.7, "range": "0.35 eV, 41% of their mean size (0.24 eV without RPBE)"}, "reaction_energy_eV": {"rev-vdW-DF2": -0.17, "r²SCAN+rVV10": -0.05, "optB88-vdW": -0.24, "RPBE": -0.32, "range": "0.27 eV, 138% of their mean size (0.19 eV without RPBE)", "signs": "agree"}, "rates": {"about": "By transition-state theory, at kT/h over the highest in free energy of the top and the two sides, with no tunnelling, diffusion or count of equivalent paths. Where two fragments meet, a constant is per site, and is to be multiplied by both coverages. The adsorbate's atoms vibrate harmonically on a rigid slab, with imaginary modes and those under 50 cm⁻¹ raised to that, which understates the entropy of what is loosely bound.", "°C": [200, 300, 400], "forward": {"rev-vdW-DF2_zero_point_change_to_the_top_eV": -0.04, "rev-vdW-DF2_prefactor_over_the_top_at_300_°C_per_s": "9.3e+13", "log10_rate_constant_per_s": {"rev-vdW-DF2": [5.5, 7.1, 8.2], "r²SCAN+rVV10": [3.1, 5.1, 6.5], "optB88-vdW": [5.7, 7.3, 8.3], "RPBE": [6.8, 8.2, 9.1], "range": [3.7, 3.1, 2.6], "range_without_RPBE": [2.6, 2.2, 1.8]}}, "backward": {"rev-vdW-DF2_zero_point_change_to_the_top_eV": -0.03, "rev-vdW-DF2_prefactor_over_the_top_at_300_°C_per_s": "2.5e+12", "log10_rate_constant_per_s": {"rev-vdW-DF2": [2.0, 3.8, 5.1], "r²SCAN+rVV10": [0.9, 3.0, 4.4], "optB88-vdW": [1.5, 3.5, 4.8], "RPBE": [1.8, 3.7, 5.0], "range": [1.1, 0.8, 0.7], "range_without_RPBE": [1.1, 0.8, 0.7]}}}, "in_rev-vdW-DF2": {"apart": {"cyclo[CH(Si)CHCHCHCH]*": "Si to 1 Ni and 2 Si; C to 1 Si (×2)", "(Cp)*": "C to 1 Si", "Si*": "Si to 1 Ni and 3 Si"}, "along_the_path": {"before": {"eV_against_the_top_on_the_structures_mesh": -0.44, "parting_Si1–C2_Å": 1.95, "bonded": "Si to 1 Ni and 3 Si"}, "top": {"eV_against_the_top_on_the_structures_mesh": 0.0, "parting_Si1–C2_Å": 2.15, "bonded": "Si to 1 Ni and 3 Si"}, "after": {"eV_against_the_top_on_the_structures_mesh": -0.88, "parting_Si1–C2_Å": 3.71, "bonded": "Si to 1 Ni and 3 Si; C to 1 Si"}}, "at_the_top": {"bonds_to_the_slab_Å": {"Si1–Ni(s)": [2.43], "Si1–Si(s)": [2.47, 2.52, 2.62]}, "own_bonds_Å": {"Si1–C2": 2.15, "C2–C4": 1.45, "C4–C6": 1.4, "C6–C8": 1.46, "C2–C10": 1.48, "C8–C10": 1.36}, "bader_charge_e": 0.05, "bader_charges_e": {"Si1": 0.41, "C2": -0.33, "C4": -0.04, "C6": -0.16, "C8": -0.03, "C10": -0.05}, "work_function_eV": {"clean": 4.74, "with_it": 4.33}, "d_band_centre_of_the_bonded_atoms_when_clean_eV": -2.67, "largest_move_of_a_slab_atom_Å": 0.28, "wavenumbers_cm-1": "123i 65 102 104 153 166 195 218 299 555 582 698 746 776 782 809 876 883 953 983 1019 1047 1088 1222 1272 1338 1377 1501 3026 3073 3111 3132 3137", "structure_Å": "Si1 0.00 0.00 1.43; C2 0.13 -1.38 3.07; H3 -0.23 -0.70 3.84; C4 -0.70 -2.52 2.72; H5 -1.78 -2.51 2.67; C6 0.12 -3.65 2.52; H7 -0.26 -4.67 2.59; C8 1.49 -3.25 2.84; H9 2.35 -3.91 2.78; C10 1.51 -1.92 3.16; H11 2.39 -1.33 3.42; Ni(s) 0.05 0.13 -1.00; Si(s) -1.85 -0.90 0.07; Si(s) 1.91 -0.91 0.06; Si(s) 0.04 2.28 0.14"}}, "run_times": ["a search for a fragment's poses with the learned potential PET-MAD (119 atoms): 925 s on 16 vCPUs (Intel Xeon).", "a search for a step's saddles with the learned potential PET-MAD (119 atoms): 3,229 s on 16 vCPUs (AMD EPYC).", "rev-vdW-DF2 search for a saddle and its ends in our DFT code, with the learned potential PET-MAD choosing the steps, 2 runs (119 atoms): 973 to 1,014 s each on 16 vCPUs (AMD EPYC).", "rev-vdW-DF2 relaxation of a slab in our DFT code (108 atoms): 33 s on 16 vCPUs (AMD EPYC).", "rev-vdW-DF2 single point on a slab in our DFT code, with a search for lower electronic states, 3 runs (108 to 119 atoms): 26 to 474 s each on 16 vCPUs (AMD EPYC).", "r²SCAN+rVV10 single point on a slab in our DFT code, with a search for lower electronic states, 2 runs (108 to 119 atoms): 154 to 216 s each on 16 vCPUs (AMD EPYC).", "optB88-vdW single point on a slab in our DFT code, with a search for lower electronic states, 2 runs (108 to 119 atoms): 47 to 73 s each on 16 vCPUs (AMD EPYC).", "RPBE single point on a slab in our DFT code, with a search for lower electronic states, 2 runs (108 to 119 atoms): 34 to 75 s each on 16 vCPUs (AMD EPYC).", "searches for saddles and their ends with a learned potential, and not DFT (119 atoms): 40 s on one shared H100.", "rev-vdW-DF2 force constants of an adsorbate by finite differences in our DFT code, 2 runs (119 atoms): 735 to 841 s each on 16 vCPUs (AMD EPYC)."]}